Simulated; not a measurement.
{"formula": "La5Al2Sn5", "space_group": "C2/m", "property": "Bader charges", "method": {"name": "r²SCAN, with Bader's analysis of the density", "program": "our DFT code", "known_error": "In our tests on over 100 crystals, our DFT code's and VASP's mean charges of an element differed by 0.01 e in the median, and by about 0.3 e at most, in perchlorates, where our DFT code's match a calculation with all the electrons."}, "notes": ["Sites are numbered by element in the order of the structure's list, and are given only where an element's atoms differ by 0.05 e or more.", "A Bader charge is not an oxidation state: in a salt it's usually smaller, and in an alloy it also counts how the atoms share the space.", "Our own script averages the atoms' charges, and gives any maximum of the density on a bond between two like atoms of a non-metal or metalloid to those atoms.", "Electrons between the atoms, as in an electride, count as an atom's unless the density has a maximum there.", "The values leave out spin–orbit coupling."], "values": {"mean_charges_e": {"La": 1.35, "Al": 0.42, "Sn": -1.52}, "charges_of_unlike_sites_e": {"La1": 1.39, "La2": 1.32, "La3": 1.35, "Sn1": -0.89, "Sn2": -1.68, "Sn3": -1.67}, "mean_basin_volumes_Å3": {"La": 25.8, "Al": 18.5, "Sn": 38.3}}, "structure": {"cell": {"a": 16.416, "b": 4.558, "c": 12.559, "beta": 130.48}, "sites": [["La", "2a", 0, 0, 0], ["La", "4i", 0.1088, 0, 0.4231], ["La", "4i", 0.1978, 0, 0.827], ["Al", "4i", 0.3586, 0, 0.7419], ["Sn", "2d", 0, 0.5, 0.5], ["Sn", "4i", 0.2528, 0, 0.3161], ["Sn", "4i", 0.4358, 0, 0.1435]], "relaxed_in": "r²SCAN", "starting_structure": "a calculated one from the Alexandria database"}, "ground_state": {"method": "r²SCAN", "program": "our DFT code", "energy_above_hull_meV_per_atom": 29, "magnetic_order": "none"}, "run_times": {"this_property": ["Our DFT code, r²SCAN single point with Bader charges (12 atoms, 300 k-points): 24 s on 16 vCPUs (AMD EPYC)."]}}